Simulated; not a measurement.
{"formula": "K5V3O10", "space_group": "P4_12_12", "property": "elastic stiffness", "method": {"name": "r²SCAN, from the stresses under strains of about 1% with the atoms relaxed, at 0 K", "program": "dft", "known_error": "In our tests of r²SCAN on semiconductors and insulators without moments, the bulk modulus was typically 6% from the measured one (167 crystals), and the shear modulus 4%, mostly too high (57)."}, "notes": ["The constants are the independent ones, in Voigt's notation, with x along a and y in the plane of a and b.", "The first three moduli are a polycrystal's, as Hill's means of Reuss's and Voigt's bounds, and they give the sound speeds and the Debye temperature. The hydrostatic bulk modulus is a single crystal's, in the limit of zero pressure. The minimum conductivity is Cahill's estimate of what vibrations alone would carry in the same solid fully disordered, at high temperature, and isn't the crystal's.", "An elastically stable crystal can still have unstable vibrations.", "The remaining notes are on the crystal's structure and ground state.", "In a chromate or an alkali metal's vanadate, the gap in r²SCAN can be too wide, as four were by 15 to 23% in our tests."], "structure": {"cell": {"a": 8.143, "c": 18.735}, "sites": [["K", "4a", 0.2352, 0.2352, 0], ["K", "8b", 0.0023, 0.9722, 0.1111], ["K", "8b", 0.013, 0.4785, 0.3659], ["V", "4a", 0.6908, 0.6908, 0], ["V", "8b", 0.2286, 0.2366, 0.7671], ["O", "8b", 0.0229, 0.2196, 0.2636], ["O", "8b", 0.0608, 0.3362, 0.7382], ["O", "8b", 0.0955, 0.8166, 0.5131], ["O", "8b", 0.2162, 0.2444, 0.4271], ["O", "8b", 0.2312, 0.2399, 0.8573]], "relaxed_in": "r²SCAN", "starting_structure": "a calculated one from the Materials Project"}, "values": {"bulk_modulus_GPa": 32.9, "shear_modulus_GPa": 16.5, "young_modulus_GPa": 42.3, "poisson_ratio": 0.29, "elastically_stable": true, "elastic_constants_GPa": {"C11": 59.8, "C12": 22.6, "C13": 20.2, "C33": 51.2, "C44": 15.0, "C66": 16.7}, "density_g_per_cm3": 2.72, "hydrostatic_bulk_modulus_GPa": 32.8, "bulk_modulus_bounds_GPa": [32.8, 33.0], "shear_modulus_bounds_GPa": [16.4, 16.5], "universal_anisotropy_index": 0.05, "bulk_over_shear_modulus": 2.0, "young_moduli_along_x_y_z_GPa": [47.7, 47.7, 41.3], "linear_compressibilities_along_x_y_z_per_TPa": [9.11, 9.11, 12.3], "longitudinal_sound_speed_km_per_s": 4.49, "transverse_sound_speed_km_per_s": 2.46, "mean_sound_speed_km_per_s": 2.74, "debye_temperature_K": 316, "minimum_lattice_thermal_conductivity_W_per_m_K": 0.78}, "ground_state": {"method": "r²SCAN", "program": "dft", "energy_above_hull_meV_per_atom": 0, "magnetic_order": "none"}, "run_times": {"this_property": ["r²SCAN relaxation in a fixed cell for the elastic constants, 5 runs (72 atoms, 16 k-points): from 69 s (4 steps) to 4.0 min (6 steps) on 16 vCPUs (Intel Xeon), summing to 11 min."]}}